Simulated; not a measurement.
{"formula": "CaAu8", "space_group": "I4/mmm", "property": "Mössbauer parameters", "of": {"nucleus": "197Au"}, "method": {"name": "r²SCAN", "program": "dft", "known_error": "Those of linear gold(I) were 11 to 38% too small, and those of square-planar gold(III) up to 1.9 mm/s off, most of all where the measured one is near zero."}, "notes": ["Spin–orbit coupling is left out, which can move the gradients at and beside Au. In our tests it moved some heavy elements' by next to nothing, and Bi's in Bi₂Se₃ by over half.", "Where the asymmetry is near 1, the signs and Vzz's axis say little."], "values": {"sites": {"Au1": {"isomer_shift_mm_per_s": null, "quadrupole_splitting_mm_per_s": 0.72, "Vzz_1e21_V_per_m2": 5.93, "asymmetry": 0.94, "Vzz_axis": "along c"}, "Au2": {"isomer_shift_mm_per_s": null, "quadrupole_splitting_mm_per_s": 1.13, "Vzz_1e21_V_per_m2": 10.6, "asymmetry": 0.07, "Vzz_axis": "at right angles to c (along its bonds to Au and Ca)"}}}, "structure": {"cell": {"a": 8.737, "c": 4.331}, "sites": [["Ca", "2a", 0, 0, 0], ["Au", "8h", 0.3314, 0.3314, 0], ["Au", "8i", 0.3358, 0, 0]], "relaxed_in": "r²SCAN", "starting_structure": "a calculated one from the Alexandria database"}, "ground_state": {"method": "r²SCAN", "program": "dft", "energy_above_hull_meV_per_atom": 71, "magnetic_order": "none"}, "notes_on_the_results": {"notes": ["The parameters are for atoms at rest. Velocities are for the γ ray of 77.3 keV. The splitting has the sign of eQVzz, for the ground level's tabulated quadrupole moment Q of +547 mb (Stone, IAEA, INDC(NDS)-0833, 2021). A site's number counts its element's sites in the structure's order.", "At Au1 the isomer shift comes out as +0.60 mm/s.", "At Au2 the isomer shift comes out as +0.18 mm/s.", "By Löwdin's projections in the DFT code, Au1's d orbitals hold 9.74 electrons, and dxy + dx²−y² − (dxz + dyz)/2 − dz² is −0.01, with z along the axis of Vzz; Au2's d orbitals hold 9.76 electrons, and dxy + dx²−y² − (dxz + dyz)/2 − dz² is +0.01, with z along the axis of Vzz. These counts move charge from anions to cations, so they compare only between sites with like neighbours, and to about 0.03 electron. A positive imbalance makes Vzz more positive, but uneven p orbitals, which aren't counted, often outweigh it.", "The isomer shift is against a source in Pt, from the density at the nucleus by a straight line that is fitted to the measured shifts of 12 sites. It misses those by nearly a fifth of their range, so the shift isn't given as a value."]}, "run_times": {"this_property": ["r²SCAN single point with electric field gradients (9 atoms, 2,560 k-points): 2.0 min on 4 vCPUs (Intel Xeon).", "r²SCAN single point with electric field gradients on a coarser k-mesh as a check (9 atoms, 1,215 k-points): 24 s on 4 vCPUs (Intel Xeon).", "r²SCAN single point (9 atoms, 648 k-points): 17 s on 4 vCPUs (AMD EPYC).", "Together these used 11 vCPU-minutes."]}}